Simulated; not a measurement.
{"title": "GeH₃* → GeH₂* + H*, at the two atoms of one dimer (Si–GeH₃ and Si–H) on Si(001)-2×1, strained by +1.5% in its plane", "sort": "decomposition of an adsorbed fragment", "process": "epitaxy on Si from the vapour, or its doping, pretreatment or contamination", "equation": "GeH₃* → GeH₂* + H*", "surface": "Si(001)-2×1, strained by +1.5% in its plane: rows of dimers, eight to a cell. It is clean but for the reacting site. The site is the two atoms of one dimer (Si and Si), of which the first bears GeH₃ and the second H. In the equation, * marks a group on the surface.", "series": [{"series": "decomposition of an adsorbed fragment, as the strain changes (reaction: GeH₃* → GeH₂* + H*; crystal: Si; face: (001)-2×1; cover of the other sites: none; other atom's group: H; at the two atoms of one dimer (Si–GeH₃ and Si–H))", "what_changes": "the strain", "here": "strained by +1.5% in its plane"}, {"series": "decomposition of an adsorbed fragment, as the reaction changes (crystal: Si; face: (001)-2×1; cover of the other sites: none; site: the two atoms of one dimer; other atom's group: H; strain: strained by +1.5% in its plane)", "what_changes": "the reaction", "here": "GeH₃* → GeH₂* + H*, at the two atoms of one dimer (Si–GeH₃ and Si–H)"}, {"series": "decomposition of an adsorbed fragment, as the crystal changes (reaction: GeH₃* → GeH₂* + H*; face: (001)-2×1; cover of the other sites: none; site: the two atoms of one dimer; other atom's group: H; strain: strained by +1.5% in its plane)", "what_changes": "the crystal", "here": "Si, at the two atoms of one dimer (Si–GeH₃ and Si–H)"}], "method": {"slab": "The slab has 7 atomic layers, and was built, before its strain, at the bulk's r²SCAN+rVV10 lattice constants. Its lowest two layers are held, as is the underside's ending of H. The top's reconstruction and cover were chosen, and weren't tested against others. For this record DFT relaxed all but the 64 held atoms of the slab's 149 (GeSi₁₁₂H₃₆), in a periodic cell of 15.61 by 15.61 Å at 90° (2.44 nm²) that is 25 Å high.", "dft": "Plane-wave PAW DFT in our DFT code, with a cutoff of 510 eV (around which the plane waves fade out), the single k-point (0.25, 0.25), Gaussian smearing of 0.02 eV and a dipole correction. Structures were converged on r²SCAN+rVV10's own forces, to 0.03 eV/Å unless a doubt says otherwise, by our optimiser, in which a learned potential only chooses the next point. Each energy is then a single point with a search for lower electronic states, magnetic ones included. The values in HSE06-D3(BJ), rev-vdW-DF2 and RPBE are such single points on r²SCAN+rVV10's structures, and not those methods' own minima or saddles. RPBE has no dispersion term, so can put a state that dispersion binds, as it does a large adsorbed molecule, far too high.", "search": "Paths were searched with the potential PET-MAD (PET-MAD-S 1.6, learned from r²SCAN without spin), with D3(BJ) added. From 13 choices of reacting atoms it relaxed 286 poses with the bonds half made, tried to climb from 24 of them to saddles, and drove the bonds from 30 other starts, and found 16 paths, repeats included. The choices were of these sorts: the group's H moves to a surface Si atom that is two bonds from its site, and its Ge atom bonds to a surface Si atom that is bonded to its site; the group's H moves to a surface Si atom that is two bonds from its site, and its Ge atom bonds to a surface Si atom that is two bonds from its site; the group's H moves to a surface Si atom that is two bonds from its site, and its Ge atom bonds to a surface Si atom that is three or more bonds from its site; the group's H moves to a surface Si atom that is three or more bonds from its site, and its Ge atom bonds to a surface Si atom that is bonded to its site; the group's H moves to a surface Si atom that is three or more bonds from its site, and its Ge atom bonds to a surface Si atom that is two bonds from its site; the group's H moves to a surface Si atom that is three or more bonds from its site, and its Ge atom bonds to a surface Si atom that is three or more bonds from its site. 4 of the lowest paths were then tried in DFT. A path, or another reaction altogether, may exist.", "zero_point_terms": "They are harmonic, from the vibrations of 11 atoms at and around the reacting bonds, with all the others held. Each is for r²SCAN+rVV10's own states, and needn't suit a method whose value is between others.", "warnings": "The optimiser's points go through the program's interface for dynamics, which can warn of a trajectory's energy whenever the search jumps to an unrelated structure. A real change of electronic state at a given structure shows against its single point, and is then listed as a doubt."}, "known_errors": ["This sort of step missed our check against measurements. Against a barrier that we estimated from the measured lifetime of SiH₃ on Si(001) and an assumed prefactor, with zero-point terms added and the lowest of our mechanisms, r²SCAN+rVV10 was 0.34 eV too low (36% of its size). On the same structures the error was 0.34 eV (37%) in HSE06-D3(BJ), 0.53 eV (56%) in rev-vdW-DF2, 0.40 eV (43%) in RPBE.", "In 94 random steps of this kind, a second search with two to four times the tries found a path more than 0.1 eV lower, or one with no barrier, in 6, where barriers averaged 1.0 eV. Six slower ones hadn't ended, and neither search can find a mechanism that wasn't among its routes.", "On our structures, mostly of non-metals, VASP's single points repeated 133 of r²SCAN+rVV10's barriers to 0.008 eV on average (1% of their mean size), and 159 reaction energies to 0.012 eV (1%). A finer k-mesh moved such values by under 0.01 eV on average (under 1%), and by 0.17 eV at most.", "Energies are electronic ones, extrapolated to no smearing, with no zero-point, thermal or entropy terms and no spin–orbit coupling. They hold for this slab and coverage, and the slab's size wasn't varied for this case."], "reacting_bonds": {"where_the_product's_search_began": "the group's H moves to a surface Si atom that is three or more bonds from its site, and its Ge atom bonds to a surface Si atom that is two bonds from its site", "bonds_to_form": ["H148–Si8", "Ge146–Si7"], "bonds_to_break": ["Ge146–H148"]}, "outcome": "No path for this step was found, so the barrier is unknown. One search ended thus: “The search hadn't ended after 540 DFT calculations.” The product is the lowest that a separate search with the potential found, relaxed by DFT.", "values": [{"quantity": "barrier", "definition": "No path was found.", "eV": null}, {"quantity": "reaction energy", "definition": "The energy of the surface after the step less that of the surface before the step. It's negative where the step releases energy. The surface after is the lowest of 2 relaxed forms.", "eV": {"r²SCAN+rVV10": -1.01, "HSE06-D3(BJ)": -0.93, "rev-vdW-DF2": -0.91, "RPBE": -0.84}, "agreement": "The slab's 3 methods with dispersion agree on the sign, and span 0.10 eV, or 10% of r²SCAN+rVV10's value. RPBE, without dispersion, has the same sign as r²SCAN+rVV10.", "zero_point_term_to_add_eV": {"r²SCAN+rVV10": 0.02}}], "notes": ["HSE06-D3(BJ)'s values are less sure, since the program warned of the surface before the step and the surface after the step (dispersion reference change)."], "states": {"about": "All of these are r²SCAN+rVV10's, unless a key names another method. An atom's number is its place in the cell, and a bonded neighbour is any atom within about 1.3 times the sum of the covalent radii, which at a saddle can be a mere contact. Energies count from the surface before the step, with any arriving gas far away. Stiff vibrations are the harmonic ones above 1300 cm⁻¹, of the atoms around the reacting bonds alone. Bader's charges are left out where their basins were doubtful, and on a slab with covalent bonds between like atoms, where their signs can mislead. Löwdin's are on another scale, and are too positive by the electrons that their orbitals miss, as their mean shows. A slab's gap and edges are those of the whole thin slab at its k-points, surface states and underside included, so they aren't the material's own. Those points omit Γ, so they can overstate even the slab's gap, and serve only to compare states. The dipole is the whole cell's, and is positive where its positive end is on top.", "in_order": [{"state": "the surface before the step", "is": "a minimum", "energy_eV": 0.0, "lengths_Å": {"H148–Si8": 5.04, "Ge146–Si7": 4.45, "Ge146–H148": 1.52}, "stiff_vibrations_per_cm": [2111, 2135, 2142], "bonded_neighbours_Å": {"Si7": "Si8 2.31, Si19 2.38, Si23 2.40", "Si8": "Si7 2.31, Si20 2.34, Si24 2.34", "Ge146": "H149 1.52, H148 1.52, H147 1.53, Si11 2.38", "H148": "Ge146 1.52"}, "loewdin_charges_e": {"Si7": -0.13, "Si8": 0.22, "Ge146": 0.26, "H148": -0.03, "mean of all atoms": 0.04}, "gap_eV": {"r²SCAN+rVV10": 0.48, "HSE06-D3(BJ)": 0.85}, "band_edges_from_the_vacuum_eV": {"r²SCAN+rVV10": {"highest_filled": -5.22, "lowest_empty": -4.74}, "HSE06-D3(BJ)": {"highest_filled": -5.39, "lowest_empty": -4.54}}, "dipole_e_Å": -0.24}, {"state": "the surface after the step", "is": "a minimum", "energy_eV": -1.01, "lengths_Å": {"H148–Si8": 1.49, "Ge146–Si7": 2.47, "Ge146–H148": 4.09}, "stiff_vibrations_per_cm": [2050, 2076, 2156], "bonded_neighbours_Å": {"Si7": "Si23 2.36, Si8 2.41, Si19 2.42, Ge146 2.47", "Si8": "H148 1.49, Si24 2.36, Si20 2.38, Si7 2.41", "Ge146": "H149 1.54, H147 1.54, Si7 2.47, Si11 2.48", "H148": "Si8 1.49"}, "loewdin_charges_e": {"Si7": 0.03, "Si8": 0.16, "Ge146": 0.2, "H148": -0.04, "mean of all atoms": 0.04}, "gap_eV": {"r²SCAN+rVV10": 0.5, "HSE06-D3(BJ)": 0.86}, "band_edges_from_the_vacuum_eV": {"r²SCAN+rVV10": {"highest_filled": -5.17, "lowest_empty": -4.67}, "HSE06-D3(BJ)": {"highest_filled": -5.33, "lowest_empty": -4.47}}, "dipole_e_Å": -0.15}]}, "structures": {"about": "Positions in Å of the reacting groups and the atoms that hold them, with the vacuum along +z. The slab is periodic in its plane, so two bonded atoms may be printed a cell apart. The minima and saddles are r²SCAN+rVV10's.", "the surface before the step": "Si7 8.45 3.92 15.08; Si8 10.66 3.87 14.43; Si11 8.48 7.80 14.88; Si19 7.91 2.04 13.72; Si20 11.58 1.84 13.73; Si23 7.93 5.81 13.70; Si24 11.58 5.89 13.68; Ge146 7.66 7.81 17.11; H147 6.13 7.83 17.07; H148 8.12 6.55 17.85; H149 8.16 9.04 17.86", "the surface after the step": "Si7 8.57 4.15 14.88; Si8 10.97 3.95 14.87; Si11 8.52 7.60 14.87; Si19 7.88 2.08 13.81; Si20 11.56 1.94 13.75; Si23 7.99 5.86 13.37; Si24 11.61 5.84 13.61; Ge146 7.84 5.87 16.49; H147 6.30 5.85 16.53; H148 11.48 4.03 16.27; H149 8.35 5.87 17.94"}, "run_times": ["relaxations with the learned potential PET-MAD and D3(BJ) (149 atoms): 115 s on 8 vCPUs (AMD EPYC).", "r²SCAN+rVV10 relaxation in our DFT code, with the learned potential PET-MAD choosing the steps, 5 runs (149 atoms): 80 to 2,575 s each on 16 vCPUs (AMD EPYC, Intel Xeon).", "r²SCAN+rVV10 single point in our DFT code, with a search for lower electronic states, 5 runs (149 atoms): 248 to 519 s each on 16 vCPUs (AMD EPYC, AMD EPYC 9755, Intel Xeon).", "search for the step's paths with the learned potential PET-MAD and D3(BJ), 2 runs (149 atoms): 4,522 to 8,422 s each on 16 vCPUs (AMD EPYC).", "r²SCAN+rVV10 search for saddles and their ends in our DFT code, with the learned potential PET-MAD choosing the steps, 2 runs (149 atoms): 9,855 to 11,355 s each on 16 vCPUs (AMD EPYC).", "search for the lowest product with the learned potential PET-MAD and D3(BJ) (149 atoms): 638 s on 16 vCPUs (AMD EPYC).", "rev-vdW-DF2 single point in our DFT code, with a search for lower electronic states, 2 runs (149 atoms): 73 to 154 s each on 16 vCPUs (AMD EPYC, AMD EPYC 9755).", "RPBE single point in our DFT code, with a search for lower electronic states, 2 runs (149 atoms): 56 to 85 s each on 16 vCPUs (AMD EPYC, Intel Xeon).", "HSE06-D3(BJ) single point in our DFT code, with a search for lower electronic states, 2 runs (149 atoms): 681 to 1,963 s each on 16 vCPUs (AMD EPYC, Intel Xeon).", "r²SCAN+rVV10 force constants by finite differences in our DFT code, 2 runs (149 atoms): 621 to 773 s each on 16 vCPUs (AMD EPYC)."]}